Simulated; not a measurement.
{"material": "amorphous Ge₃₅As₃₀S₃₅", "nominal_atomic_percent": {"As": 30.0, "Ge": 35.0, "S": 35.0}, "how_its_cells_were_made": "A learned potential (a NEP) cooled 6 melts of about 100 atoms (starting temperature 1200 K) at 0.7 K/ps, under 0.3 GPa, and another, PET-MAD, annealed them. VASP, in r²SCAN+rVV10 without spin, then relaxed each glass's atoms and volume at 0 K. The melts were cooled under a load, which was chosen to bring six trial glasses near their measured densities. So fast a quench leaves more disorder than a real glass has, and the composition may really crystallise or unmix.", "cell": "Number 6 of 6. One cell's values scatter about the glass's.", "atoms_in_the_cell": {"As": 30, "Ge": 35, "S": 35}, "structure": {"method": "A learned potential's quench, last relaxed in r²SCAN+rVV10 by our DFT code.", "cubic_cell_side_angstrom": 13.482, "positions_angstrom": {"As": [[2.78, 3.2, 0.97], [5.1, 2.78, 0.19], [11.94, 10.36, 6.96], [3.13, 9.84, 9.9], [4.87, 7.09, 8.29], [11.03, 8.63, 9.97], [12.45, 13.14, 12.46], [8.26, 8.3, 4.96], [4.86, 8.07, 2.35], [5.07, 6.27, 11.49], [5.65, 12.84, 12.72], [6.23, 9.89, 8.31], [1.89, 10.91, 8.04], [10.5, 8.44, 7.56], [12.1, 0.57, 3.65], [10.67, 11.06, 10.03], [5.15, 4.66, 8.75], [6.56, 12.69, 1.54], [5.02, 8.59, 12.23], [11.55, 10.1, 4.53], [1.84, 0.99, 1.52], [9.77, 11.44, 12.37], [9.9, 13.35, 2.72], [7.87, 10.04, 3.32], [6.85, 9.45, 10.67], [2.66, 5.88, 11.12], [7.58, 6.27, 0.88], [6.64, 8.54, 0.69], [12.92, 1.74, 1.55], [11.84, 0.66, 10.29]], "Ge": [[6.17, 1.62, 2.17], [6.89, 3.89, 5.83], [11.27, 4.36, 11.05], [2.64, 7.54, 9.28], [0.26, 2.16, 10.08], [4.4, 7.32, 5.94], [12.99, 11.76, 3.41], [6.67, 1.34, 11.34], [11.1, 4.19, 4.11], [0.63, 9.11, 6.91], [13.05, 7.41, 2.47], [1.89, 8.79, 4.65], [1.36, 0.08, 12.75], [5.73, 11.1, 4.41], [7.45, 11.7, 11.56], [3.42, 3.81, 3.47], [1.39, 10.06, 11.63], [6.19, 7.08, 4.29], [8.94, 4.47, 8.87], [8.99, 8.28, 11.2], [9.55, 11.51, 4.33], [6.06, 12.39, 8.3], [8.44, 1.82, 3.3], [8.73, 6.1, 12.21], [13.23, 3.76, 2.93], [5.88, 13.28, 5.85], [0.17, 4.17, 6.56], [8.42, 9.74, 7.11], [5.45, 5.24, 0.22], [10.08, 2.21, 10.88], [1.2, 9.3, 1.53], [3.43, 1.29, 8.44], [1.38, 12.86, 6.1], [12.96, 11.35, 10.85], [10.57, 6.65, 4.14]], "S": [[2.14, 1.42, 11.09], [4.86, 3.54, 6.74], [4.77, 1.79, 3.85], [13.45, 4.07, 11.23], [3.51, 0.25, 6.27], [8.01, 5.44, 7.09], [3.9, 6.2, 1.58], [0.69, 2.12, 7.89], [0.49, 12.32, 9.09], [7.77, 4.66, 10.8], [1.65, 11.72, 4.11], [2.54, 6.49, 5.14], [12.9, 10.88, 1.37], [8.19, 2.1, 5.57], [8.79, 11.88, 6.44], [7.79, 13.0, 9.72], [9.1, 2.27, 8.81], [2.45, 11.58, 12.92], [9.67, 9.33, 13.07], [4.73, 11.69, 2.44], [8.75, 1.48, 12.51], [9.7, 3.46, 2.49], [3.09, 4.22, 9.6], [4.37, 12.95, 9.64], [10.77, 7.42, 2.07], [12.75, 6.97, 4.76], [11.4, 3.32, 6.08], [4.05, 9.6, 5.62], [1.19, 3.07, 4.53], [0.96, 8.26, 12.82], [0.41, 5.43, 1.64], [10.9, 5.46, 9.11], [10.81, 5.55, 12.85], [6.72, 4.93, 3.87], [0.61, 7.34, 8.35]]}}, "density": {"method": "The volume that VASP's r²SCAN+rVV10 gave after the learned potential's quench.", "known_error": "It was about 4% under the measured density in 32 chalcogenide glasses and films.", "g_per_cm3": 4.01}, "thermal_conductivity": {"method": "Calculated by the harmonic theory of Allen and Feldman, in r²SCAN+rVV10 without spin, by our plane-wave PAW DFT code. That relaxed the cell's atoms again at its volume, to 0.003 eV/Å, and found its force constants by perturbation theory, at 300 eV and Γ. They were interpolated to 4×4×4 wavevectors. The long-ranged forces of the Born charges are left out in this cell, where the filled and empty levels at that k-point, which may be a defect's, lie within 0.5 eV, and the levels there are smeared by 0.05 eV. A mode's diffusivity sums its couplings to the others by the heat flux, and we gave that sum's delta function a Gaussian's standard deviation of 0.54 meV, which is four spacings of the lower half of the modes. The modes have Bose–Einstein statistics, and the structure is frozen at every temperature. Anharmonicity, the long free paths of sound waves, any electrons' heat and a film's interfaces are left out.", "known_error": "It usually reads low, and it failed its check on changes. For about 35 chalcogenide glasses and films at room temperature, it gave a median of about 0.75 of the measured value, and 0.6 to 1.15 for eight in ten. Most bulk selenides read about 0.7, as did Ge₂Sb₂Te₅, the best-measured film, while one laboratory's films and two Te-rich glasses mostly read high. It followed the changes among bulk Ge–Ga–Se glasses, but among like tellurides it did worse than assuming none. Other temperatures are unchecked, and many such glasses soften or crystallise below 600 K.", "at_300_k_w_per_m_k": 0.228, "along_x_y_and_z_at_300_k_w_per_m_k": [0.22, 0.247, 0.218], "by_temperature_w_per_m_k": {"100 K": 0.197, "150 K": 0.214, "200 K": 0.222, "250 K": 0.226, "300 K": 0.228, "400 K": 0.23, "500 K": 0.232, "600 K": 0.232}}, "run_times": ["r²SCAN+rVV10 relaxation, perturbation theory and Allen–Feldman sums in our DFT code (100 atoms): 689 s on 16 vCPUs (Intel Xeon)."]}